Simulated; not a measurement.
{"formula": "V3NiPt4", "space_group": "Pmmm", "property": "magnetic ground state among collinear orders", "method": {"name": "r²SCAN", "program": "dft", "known_error": "On metals of V to Ni other than oxides and halides in our tests, it told rightly whether a magnet has a net moment or is an antiferromagnet in 82 of 96, made strong magnets' net moments 14% too large on average, and gave moments to 13 of 22 that have no magnetic order. Its competing phases and elements may have used any of our builds. Put on one zero, their energies agreed within 0.13 meV per atom in nine of ten, but about one magnetic run in fifty ended in another state."}, "notes": ["The moments are spins alone, and a site's is that within a sphere whose radius is about 0.4 of its atom's shortest bond.", "A label such as V1 counts that element's sites, in the structure's order.", "The values with spin–orbit coupling rest on a further run, with no atom moved and the spins started along c. All the others leave it out.", "Plain r²SCAN's moments in the antiferromagnetic metals that we tested were about right where the measured ones are large, but 1 to 2 μB too high where those are about 2 μB or less. Plain r²SCAN also gives moments, small or large, to many metals that have no magnetic order.", "r²SCAN's large moments on V made several metals' volumes over 5% too large in our tests."], "caution": "Some of these results are doubtful; see the notes after them.", "values": {"magnetic_order": "antiferromagnetic", "kind_of_order_is_decided_in_this_method": true, "net_moment_μB_per_formula_unit": 0.0, "site_moments_μB": {"V1": [1.18, -1.18], "V2": [1.57, -1.57]}, "with_spin_orbit": {"sizes_of_spin_moments_μB": {"V": {"from": 1.15, "to": 1.55}}}, "without_it_on_the_same_k_points": {"sizes_of_spin_moments_μB": {"V": {"from": 1.18, "to": 1.57}}}, "list_of_orders": [{"order": "the ground state's order (spins opposed in half of the V1–V2 pairs at 2.72 Å, all of the V1–V1 pairs at 3.81 Å, all of the V2–V2 pairs at 3.81 Å, all at 3.82 Å and none at 3.87 Å)", "energy_meV_per_magnetic_atom": -22}, {"order": "spins opposed in half of the V1–V2 pairs at 2.72 Å, all of the V1–V1 pairs at 3.81 Å, 2/3 of the V2–V2 pairs at 3.81 Å, all at 3.82 Å and none at 3.87 Å", "energy_meV_per_magnetic_atom": -9.5}, {"order": "spins opposed in half of the V1–V2 pairs at 2.72 Å, all of the V1–V1 pairs at 3.81 Å, all of the V2–V2 pairs at 3.81 Å, all at 3.82 Å and all at 3.87 Å", "energy_meV_per_magnetic_atom": -4.6}, {"order": "spins opposed in all of the V1–V2 pairs at 2.72 Å, none of the V1–V1 pairs at 3.81 Å, none of the V2–V2 pairs at 3.81 Å, none at 3.82 Å and none at 3.87 Å", "energy_meV_per_magnetic_atom": 0}]}, "structure": {"cell": {"a": 3.835, "b": 3.8, "c": 7.681}, "sites": [["V", "1a", 0, 0, 0], ["V", "2s", 0.5, 0, 0.2531], ["Ni", "1c", 0, 0, 0.5], ["Pt", "1f", 0.5, 0.5, 0], ["Pt", "1h", 0.5, 0.5, 0.5], ["Pt", "2r", 0, 0.5, 0.251]], "relaxed_in": "r²SCAN", "starting_structure": "a calculated one from the Alexandria database"}, "ground_state": {"method": "r²SCAN", "program": "dft", "energy_above_hull_meV_per_atom": 55}, "notes_on_the_results": {"notes": ["By their coarse meshes of k-points, the list's energies can be several meV off.", "Spins are opposed in half of the V1–V2 pairs at 2.73 Å and in all of the V2–V2 pairs at 3.80 Å.", "This is the lowest state found from 18 collinear starts. The list's distances and energies, per V, are from rougher runs with fewer k-points, on the structure relaxed from parallel spins. With the two compared states relaxed and with the full k-points, this state lies 25 meV per V below the state that parallel spins led to. Some spins of a parallel start turned over by themselves, so there is no relaxed parallel state to compare with. The list leaves out further states, from −3.0 up.", "In its magnetic order, a distortion shifts atoms by up to 0.03 Å, which is averaged out in the structure that is given."]}}